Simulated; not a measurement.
{"formula": "MgTiO3", "space_group": "R-3", "property": "point defect", "of": {"defect": "interstitial Mg"}, "method": {"name": "r²SCAN supercell at one k-point, searched from several starting structures in PBEsol, corrected for its size, and set against HSE06's band edges", "program": "VASP 6.6.1, with our DFT code for the band edges and the permittivity, and pydefect 0.10.1 for the correction", "known_error": "This sort of defect wasn't checked systematically, but donors' levels deeper than 0.1 eV were 0.4 eV from measured ones on average, and anion vacancies' 0.6 eV; formation energies were 0.5 eV off for Schottky and Frenkel pairs, nearly all in halides, and a like calculation of neutral oxygen vacancies was 0.8 eV off."}, "notes": ["Charges from +2 to −2 were calculated, in a supercell of 80 atoms whose images lie 10.1 Å apart. There, at one mean-value k-point, away from Γ, VASP relaxed eleven defect structures with PBEsol, and then, with r²SCAN, the best at each charge that the defect held. A relaxation stops, often at its first step in the second functional, once it is predicted to gain under 4 meV more in the first or 8 meV in the second, and that gain is counted. One that runs out of steps may have up to 50 meV left. The size correction (after Kumagai and Oba) uses a static permittivity of 12 to 21 by axis.", "Each charge's spin was chosen in PBEsol, at a k-point that splits degenerate levels, so a higher one may be the true one. Only its likeliest places were calculated, so a lower one may have been missed. Only the nearest neighbours are listed, so longer bonds may be left out. In such a compound of Ti, HSE06's gap may be too wide as well as too narrow, and the levels' depths err with it. The edges' error also passes into the formation energies of charged states, and of those with a shallow or localised carrier.", "The remaining notes are on the crystal's structure and ground state.", "In a wide-gap oxide of Ti, V, Nb, Ta, Mo or W, the gap in r²SCAN is typically 0 to 15% below the measured edge of absorption, by our tests."], "caution": "Some of these results are doubtful; see the notes after them.", "structure": {"cell": {"a": 5.054, "c": 13.879}, "sites": [["Mg", "6c", 0, 0, 0.1454], ["Ti", "6c", 0, 0, 0.356], ["O", "18f", 0.0177, 0.3717, 0.92]], "relaxed_in": "r²SCAN", "starting_structure": "a measured one from the Crystallography Open Database"}, "values": {"host_band_gap_eV": 5.31, "stable_charges": [2, 0], "further_charges_may_be_stable": true, "transition_levels": [{"charges": "+2/0", "above_valence_band_eV": 4.24, "below_conduction_band_eV": 1.07}], "formation_energy_with_fermi_level_at_valence_band_top_eV": {"+2": -6.5, "+1": -2.25, "0": 1.97}, "formation_energy_with_fermi_level_in_mid_gap_eV": -1.19, "growth_for_these_energies": {"favours_the_defect": "most", "chemical_potentials_from_elements_at_0_K_eV": {"Mg": -1.3}, "in_equilibrium_with": ["solid MgO from the Materials Project", "solid TiO from the Materials Project"]}, "opposite_growth": {"chemical_potentials_from_elements_at_0_K_eV": {"Mg": -5.11}, "in_equilibrium_with": ["O₂ gas at 1000 K and 1 bar", "solid MgTi₂O₅ from the Materials Project"], "adds_to_formation_energy_eV": 3.81}, "unpaired_electrons": {"+2": 0, "0": 2}, "capture_of_a_carrier": {"charge_before": 0, "captures": "hole", "zero_phonon_line_eV": 4.23, "relaxation_energy_eV": 0.5, "mean_phonon_energy_meV": 72, "huang_rhys_factor": 6.9, "classical_barrier_to_nonradiative_capture_eV": 6.97, "emission_peak_if_radiative_eV": 3.73, "emission_width_at_300_K_eV": 0.48}}, "ground_state": {"method": "r²SCAN", "program": "our DFT code", "energy_above_hull_meV_per_atom": 0, "magnetic_order": "none"}, "notes_on_the_results": {"notes": ["Aligned by the mean electrostatic potential, HSE06's valence-band top lies 0.72 eV below r²SCAN's, and its conduction-band bottom 0.56 eV above r²SCAN's, whose gap is 4.03 eV with the supercell's settings. Unless it is said below, a deep level stays put while those edges move, so its depth changes by that edge's shift.", "The level (+2/0) takes more than one electron at once, but there the charge +1 lies 0.01 eV higher, so near that a negative U isn't shown.", "At a charge of +2, it has 6 O at 2.03 Å and 2 Mg at 2.41 Å. At a charge of 0, with two unpaired electrons and 60% of the atoms' spin on two Ti, it has 6 O at 2.03 Å and 2 Ti at 2.44 Å. At a charge of −1, with three unpaired electrons and 86% of the atoms' spin on five Ti, it has 6 O at 2.00 to 2.05 Å.", "From its element at 0 K, whatever else that would form, it costs 1.30 eV less.", "At a charge of 0 the defect can capture a hole from the valence-band top, which frees 4.23 eV. The atoms then move, by 0.8 amu^½ Å in mass-weighted distance, and give 0.50 eV to phonons, so the emission peaks at 3.73 eV. Of that relaxation, 0.31 eV is the correction for the cell's size, mostly for the ions' polarisation beyond it. The motion and its forces are only those within the cell. By the forces that set off that motion, the phonons' mean energy is 72 meV, and so the Huang–Rhys factor is 6.9. That makes the band 0.45 eV wide at half its height in the cold, and 0.48 eV at 300 K. The two states' parabolas cross 7.0 eV up, which is the classical barrier to capture without light. Any error in HSE06's gap passes into these energies. This capture is at the level (+1/0), 4.23 eV above the valence-band top and 1.08 eV below the conduction-band bottom. That isn't among the levels above, since the state at a charge of +1 misses being stable by 0.01 eV where it comes nearest. In that state, with one unpaired electron and 62% of the atoms' spin on two Ti, it has 6 O at 2.02 Å and 2 Ti at 2.44 Å. Stiff modes rule the phonons' mean energy, so the Huang–Rhys factor is a lower bound. The hole is taken from its band's edge, though by this method it first traps itself in this crystal, by 0.70 eV, which would lower the zero-phonon line by as much. In our tests in GaN, this method's emission peaks were 0.15 to 0.9 eV too low.", "At a charge of −1, but for the move of the conduction-band bottom to HSE06's, electrons are bound hardly more deeply than in the perfect crystal, if at all, and may lie on the host. So that charge isn't counted. Whether a charge more negative than 0 is stable isn't known, since that turns on an energy that this method can't give.", "These numbers aren't settled, and are only for information. With the Fermi level at the valence-band top, the formation energy came out at 6.51 eV at a charge of −1. Counted from the valence-band top, the runs put the level (0/−1) at 4.54 eV.", "O₂ is taken as no richer than at 1000 K and 1 bar, and all else is at 0 K. With the Fermi level less than 3.25 eV above the valence-band top its energy is below zero, so it would form until it had pushed the Fermi level back."]}, "run_times": {"this_property": ["Our DFT code, r²SCAN single point (10 atoms, 98 k-points): 4 s on 4 vCPUs (AMD EPYC).", "Our DFT code, HSE06 single point with band energies (10 atoms, 4×4×4 k-mesh, bands at 4 k-points): 26 s on 16 vCPUs (AMD EPYC).", "Our DFT code, r²SCAN single point with band energies (10 atoms, 6×6×6 k-mesh, bands at 4 k-points): 7 s on 4 vCPUs (AMD EPYC).", "Our DFT code, r²SCAN DFPT Γ-point phonons, permittivity and Born charges with their ground state (10 atoms, 98 k-points, 98-point k-mesh for the density and further k-points of its own for the field's response): 7 s on 16 vCPUs (AMD EPYC).", "pydefect, finite-size charge corrections, 13 runs: 2 to 3 s each on 4 vCPUs, summing to 33 s.", "Its runs, timed or not, include those on the perfect crystal, and any on an element, but not those behind its hull of competing phases."]}}